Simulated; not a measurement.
{"formula": "C15H12FN3O", "space_group": "P2_1", "property": "Bader charges", "method": {"name": "r²SCAN+rVV10, with Bader's analysis of the density", "program": "our DFT code", "known_error": "In our tests on over 100 crystals, our DFT code's and VASP's mean charges of an element differed by 0.01 e in the median, and by about 0.3 e at most, in perchlorates, where our DFT code's match a calculation with all the electrons."}, "notes": ["Sites are numbered by element in the order of the structure's list, and are given only where an element's atoms differ by 0.05 e or more.", "A Bader charge is not an oxidation state: in a salt it's usually smaller, and in an alloy it also counts how the atoms share the space.", "Our own script averages the atoms' charges, and gives any maximum of the density on a bond between two like atoms of a non-metal or metalloid to those atoms.", "The remaining notes are on the crystal's structure and ground state.", "In a crystal of molecules, the gap in r²SCAN+rVV10 was typically 35 to 45% narrower than by G₀W₀ in our tests."], "structure": {"cell": {"a": 5.665, "b": 5.582, "c": 18.936, "beta": 90.02}, "sites": [["C", "2a", 0.0228, 0.0186, 0.3538], ["C", "2a", 0.0485, 0.7769, 0.9112], ["C", "2a", 0.0695, 0.9065, 0.5967], ["C", "2a", 0.0759, 0.9461, 0.8589], ["C", "2a", 0.0997, 0.6219, 0.1464], ["C", "2a", 0.1205, 0.7229, 0.6447], ["C", "2a", 0.1224, 0.3901, 0.4482], ["C", "2a", 0.1466, 0.283, 0.0418], ["C", "2a", 0.2174, 1, 0.3981], ["C", "2a", 0.2633, 0.1876, 0.4439], ["C", "2a", 0.2959, 0.6275, 0.0998], ["C", "2a", 0.322, 0.7557, 0.6939], ["C", "2a", 0.3203, 0.4555, 0.0461], ["C", "2a", 0.3855, 0.5507, 0.7423], ["C", "2a", 0.4088, 0.1166, 0.2101], ["H", "2a", 0.0119, 0.3754, 0.6834], ["H", "2a", 0.1783, 0.6354, 0.9172], ["H", "2a", 0.1836, 0.0622, 0.5955], ["H", "2a", 0.1569, 0.1478, 0.0008], ["H", "2a", 0.1647, 0.5294, 0.4859], ["H", "2a", 0.2255, 0.9486, 0.8234], ["H", "2a", 0.2304, 0.4994, 0.7734], ["H", "2a", 0.2619, 0.188, 0.2404], ["H", "2a", 0.3312, 0.844, 0.3974], ["H", "2a", 0.4284, 0.3921, 0.7106], ["H", "2a", 0.4666, 0.4585, 0.0093], ["H", "2a", 0.459, 0.2487, 0.1706], ["O", "2a", 0.4313, 0.9448, 0.696], ["N", "2a", 0.1216, 0.8048, 0.1925], ["N", "2a", 0.3203, 0.9086, 0.1726], ["N", "2a", 0.4347, 0.8151, 0.1184], ["F", "2a", 0.4517, 0.1723, 0.4869]], "relaxed_in": "r²SCAN+rVV10", "starting_structure": "a measured one from the Crystallography Open Database"}, "values": {"mean_charges_e": {"C": 0.17, "H": 0.09, "O": -1.19, "N": -0.55, "F": -0.69}, "charges_of_unlike_sites_e": {"C1": -0.04, "C2": -0.04, "C3": -0.02, "C4": -0.02, "C5": 0.47, "C6": -0.03, "C7": 0.01, "C8": -0.04, "C9": 0.01, "C10": 0.47, "C11": 0.45, "C12": 1.01, "C13": -0.02, "C14": -0.05, "C15": 0.37, "N1": -0.66, "N2": -0.34, "N3": -0.65}, "mean_basin_volumes_Å3": {"C": 9.9, "H": 6.0, "O": 19.8, "N": 13.0, "F": 15.3}}, "ground_state": {"method": "r²SCAN+rVV10", "program": "our DFT code", "energy_above_hull_meV_per_atom": 280, "magnetic_order": "none"}, "notes_on_the_results": {"notes": ["The remaining notes are on the crystal's structure and ground state.", "Its volume ends 6% smaller than in the measured structure from which it began. The calculation leaves out thermal and zero-point expansion."]}, "run_times": {"this_property": ["Our DFT code, r²SCAN+rVV10 single point with Bader charges (64 atoms, 64 k-points): 38 s on 16 vCPUs (AMD EPYC)."]}}